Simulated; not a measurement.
{"formula": "RhSbTe4", "space_group": "P2/m", "property": "Mössbauer parameters", "of": {"nucleus": "121Sb"}, "method": {"name": "r²SCAN+rVV10", "program": "dft", "known_error": "In our tests its isomer shifts missed 16 measured ones by 0.5 mm/s on average, and its quadrupole couplings missed 83 measured ones of various elements, three of them Sb's, by 10% in the median."}, "notes": ["The parameters are for atoms at rest. Velocities are for the γ ray of 37.13 keV. The coupling is eQVzz, for the ground level's tabulated quadrupole moment Q of −543 mb (Stone, IAEA, INDC(NDS)-0833, 2021).", "The isomer shift is against InSb, from the density at the nucleus by a straight line that is fitted to the measured shifts of 16 sites. In our tests that line put InSb itself at +0.47 mm/s, and not at zero. How well it ranks similar crystals hasn't been tested.", "Spin–orbit coupling is left out, which can move the gradients at and beside Sb and Te. In our tests it moved some heavy elements' by next to nothing, and Bi's in Bi₂Se₃ by over half."], "structure": {"cell": {"a": 5.509, "b": 4.078, "c": 7.287, "beta": 91.95}, "sites": [["Rh", "1a", 0, 0, 0], ["Sb", "1f", 0, 0.5, 0.5], ["Te", "2m", 0.2879, 0, 0.3031], ["Te", "2n", 0.2596, 0.5, 0.8666]], "relaxed_in": "r²SCAN+rVV10", "starting_structure": "a calculated one from the Alexandria database"}, "values": {"sites": {"Sb": {"isomer_shift_mm_per_s": -2.95, "quadrupole_coupling_mm_per_s": -3.06, "Vzz_1e21_V_per_m2": 6.98, "asymmetry": 0.78, "Vzz_axis": "at 48° to its shortest bond (to Te)"}}}, "ground_state": {"method": "r²SCAN+rVV10", "program": "dft", "energy_above_hull_meV_per_atom": 48, "magnetic_order": "none"}, "notes_on_the_results": {"notes": ["By Löwdin's projections, Sb's valence shell holds 1.78 s and 2.92 p electrons, of which the p orbital along the axis of Vzz holds 0.94 electrons, and the two across it 0.99 each on average. These counts move charge from anions to cations, so they compare only between sites with like neighbours, and to about 0.03 electron. In our tests an imbalance of under 0.2 electron followed the gradient poorly. In a few test crystals an s electron was worth about −19 mm/s of shift, and a p electron +1."]}, "run_times": {"this_property": ["r²SCAN+rVV10 single point with electric field gradients, 2 runs (6 atoms): 15 s (1,120 k-points) and 23 s (2,340 k-points) on 16 vCPUs (AMD EPYC).", "r²SCAN+rVV10 single point (6 atoms, 540 k-points): 12 s on 16 vCPUs (AMD EPYC).", "Together these used 13 vCPU-minutes."]}}